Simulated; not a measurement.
{"material": "KTaO₃/Sr₀.₅Pb₀.₅HfO₃ on Sr₀.₅Pb₀.₅HfO₃(001)", "family": "junctions of perovskite oxides", "design": {"substrate": "Sr0.5Pb0.5HfO3", "face": "001", "first": "KTaO3", "second": "Sr0.5Pb0.5HfO3"}, "junction": "KTaO₃/Sr₀.₅Pb₀.₅HfO₃ on Sr₀.₅Pb₀.₅HfO₃(001)", "structure": "perovskite", "substrate": "Sr₀.₅Pb₀.₅HfO₃", "face": "(001)", "method": {"program": "dft", "version": "0.2.0 for most permittivities and relaxations of superlattices", "settings": "PAW at 520 eV. Each layer is relaxed in r²SCAN as a strained bulk crystal. Its band edges are those of a dielectric-dependent hybrid, which is PBE0 with its share of exact exchange set once to the inverse of the layer's electronic permittivity in r²SCAN. r²SCAN adds the shifts from a finer k-mesh and from spin–orbit coupling. The potentials at the atoms of an r²SCAN superlattice line up the two layers, whose middles are held while the interfaces relax, and the barriers are the mean of its two interfaces'."}, "check_against_measurements": {"summary": "The barrier for holes was compared with five measured junctions (Schafranek et al., 2011; Treske et al., 2015; Baniecki et al., 2017; Kim et al., 2019; Hoffmann et al., 2026), which are too few for a verdict. Two of the five are photoemission values that their authors think 0.3 and 0.4 eV too small, and two more junctions were left out since laboratories disagree. Its mean error was 0.58 eV in a value, more than the measured values' mean size of 0.34 eV, and 0.43 eV in a change between two junctions, which beats predicting no change (0.73 eV) only through one of the five. Two barriers calculated as 1.1 eV were measured as 0.16 and 0.30 eV, and one calculated as −0.54 eV as 0.15 eV. HSE06, which hadn't been chosen beforehand, did better on the same five, with 0.37 eV in a value and 0.16 eV in a change. The barrier for electrons did worse than predicting no change, with a mean error of 1.2 eV on six junctions, whose values were derived from valence offsets and gaps, or from tunnelling fits that their authors call underestimates (Kim et al., 2017 and 2019; Cho et al., 2021). Alloys and the gaps are unchecked.", "properties": {"barrier for holes": {"bar": "missed, with too few cases, an error in a change of 0.43 eV, against a bar of 0.35 and 0.73 for predicting no change, and an error in a value of 0.58 eV, against a bar of 0.17", "least_change_taken_as_resolved": "0.75 eV"}}, "failed": {"barrier for electrons": "an error in a change of 0.83 eV, against a bar of 0.13 and 0.27 for predicting no change"}}, "warnings": "An alloy is one small ordered cell, the interfaces are undoped, and the atoms don't vibrate. Whether a layer could be grown, or would relax its strain, separate or take another structure, is untested. Each bulk layer keeps a centre of inversion, so a ferroelectric is calculated unpolarised. The superlattice's free planes can polarise. In five junctions with a titanate, barring their moves in the plane changed the r²SCAN line-up by up to 0.05 eV. Relaxed in the DFT code's r²SCAN, eleven alloys' lattice constants lay from 0.1% below to 0.8% above the interpolated ones, so an alloy's strains can be out by that much. Two B cations in equal amounts are in rock-salt order, whose gap may be far from a random alloy's. The layers share an AO plane at one interface and a BO₂ plane at the other, and the barriers are the mean of the two. Those planes leave no charge even where the cations' valences differ, so any electron gas is left out.", "definitions": "The barrier for electrons is the second layer's conduction edge less the first's, and that for holes is the first's valence edge less the second's. Of the four methods, the last is the result, and the only one that the check against measurements speaks of. The substrate only sets the lattice in the plane. Strain is positive under tension, against a lattice that in an alloy is interpolated linearly between calculated ones.", "barriers_from_the_first_layer_into_the_second_eV": {"r²SCAN": {"electrons": 1.986, "holes": -0.554}, "HSE06": {"electrons": 1.9, "holes": -0.792}, "dielectric-dependent hybrid": {"electrons": 1.903, "holes": -0.729}, "that hybrid with spin–orbit coupling": {"electrons": 1.466, "holes": -0.74}}, "calculated_alignment": "staggered (type II)", "layers": [{"material": "KTaO₃", "is_an_ordered_model_of_an_alloy": false, "strains_along_the_cell_vectors_in_the_plane_percent": [2.73, 2.73], "principal_strains_in_the_plane_percent": [2.73, 2.73], "strain_along_the_growth_percent": -0.9, "mean_bonds_A": {"Ta–O": 2.025}, "mean_B_O_B_angles_degrees": {"in the plane": 180.0, "across the plane": 180.0}, "electronic_permittivity_r2scan": 5.0, "share_of_exact_exchange": 0.2, "orbitals_of_the_edges_r2scan": {"valence": {"O 2p": 1.0}, "conduction": {"Ta 5d": 1.0}}, "gap_eV": {"r²SCAN": 2.429, "HSE06": 3.367, "dielectric-dependent hybrid": 3.678, "that hybrid with spin–orbit coupling": 3.545}, "structure_before_relaxing_A": {"symbols": ["O", "O", "O", "O", "O", "O", "O", "O", "O", "O", "O", "O", "Ta", "Ta", "Ta", "Ta", "K", "K", "K", "K"], "cell": [[5.797, 0.0, 0.0], [0.0, 5.797, 0.0], [0.0, 0.0, 7.85212]], "positions": [[1.304325, 1.594175, -0.196313], [4.202825, 1.304325, 0.196313], [1.594175, 4.492675, -0.196313], [4.492675, 4.202825, 0.196313], [0.289835, 0.0, 1.96303], [2.608665, 2.8985, 1.96303], [1.304325, 1.594175, 4.122373], [4.202825, 1.304325, 3.729747], [1.594175, 4.492675, 4.122373], [4.492675, 4.202825, 3.729747], [-0.289835, 0.0, 5.88909], [3.188335, 2.8985, 5.88909], [0.0, 0.0, 0.0], [2.8985, 2.8985, 0.0], [0.0, 0.0, 3.92606], [2.8985, 2.8985, 3.92606], [2.8985, 0.0, 1.96303], [0.0, 2.8985, 1.96303], [2.8985, 0.0, 5.88909], [0.0, 2.8985, 5.88909]]}, "structure_after_relaxing_A": {"symbols": ["O", "O", "O", "O", "O", "O", "O", "O", "O", "O", "O", "O", "Ta", "Ta", "Ta", "Ta", "K", "K", "K", "K"], "cell": [[5.797, 0.0, 0.0], [0.0, 5.797, 0.0], [0.0, 0.0, 7.907867]], "positions": [[1.449407, 1.449094, 7.908088], [4.347907, 1.449406, -0.000222], [1.449093, 4.347594, 7.908088], [4.347593, 4.347906, -0.000222], [-8.1e-05, 0.000117, 1.976967], [2.898581, 2.898617, 1.976967], [1.449407, 1.449094, 3.953712], [4.347907, 1.449406, 3.954155], [1.449093, 4.347594, 3.953712], [4.347593, 4.347906, 3.954155], [5.797081, -0.000117, 5.9309], [2.898419, 2.898383, 5.9309], [-0.0, 0.0, 0.0], [2.8985, 2.8985, 0.0], [-0.0, 0.0, 3.953933], [2.8985, 2.8985, 3.953933], [2.898757, 0.00033, 1.976967], [-0.000257, 2.89883, 1.976967], [2.898243, -0.00033, 5.9309], [0.000257, 2.89817, 5.9309]]}}, {"material": "Sr₀.₅Pb₀.₅HfO₃", "is_an_ordered_model_of_an_alloy": true, "strains_along_the_cell_vectors_in_the_plane_percent": [0.0, 0.0], "principal_strains_in_the_plane_percent": [0.0, 0.0], "strain_along_the_growth_percent": -0.05, "mean_bonds_A": {"Hf–O": 2.086}, "mean_B_O_B_angles_degrees": {"in the plane": 158.7, "across the plane": 158.4}, "electronic_permittivity_r2scan": 4.86, "share_of_exact_exchange": 0.206, "orbitals_of_the_edges_r2scan": {"valence": {"O 2p": 0.768, "Pb 6s": 0.224}, "conduction": {"O 2s": 0.108, "O 2p": 0.122, "Hf 5s": 0.006, "Hf 6s": 0.013, "Hf 5d": 0.086, "Sr 5s": 0.081, "Pb 6p": 0.578}}, "gap_eV": {"r²SCAN": 3.861, "HSE06": 4.475, "dielectric-dependent hybrid": 4.852, "that hybrid with spin–orbit coupling": 4.271}, "structure_before_relaxing_A": {"symbols": ["O", "O", "O", "O", "O", "O", "O", "O", "O", "O", "O", "O", "Hf", "Hf", "Hf", "Hf", "Sr", "Pb", "Sr", "Pb"], "cell": [[5.797, 0.0, 0.0], [0.0, 5.797, 0.0], [0.0, 0.0, 8.198]], "positions": [[1.304325, 1.594175, -0.204955], [4.202825, 1.304325, 0.204955], [1.594175, 4.492675, -0.204955], [4.492675, 4.202825, 0.204955], [0.289843, 0.0, 2.0495], [2.608657, 2.8985, 2.0495], [1.304325, 1.594175, 4.303955], [4.202825, 1.304325, 3.894045], [1.594175, 4.492675, 4.303955], [4.492675, 4.202825, 3.894045], [-0.289843, 0.0, 6.1485], [3.188343, 2.8985, 6.1485], [0.0, 0.0, 0.0], [2.8985, 2.8985, 0.0], [0.0, 0.0, 4.099], [2.8985, 2.8985, 4.099], [2.8985, 0.0, 2.0495], [0.0, 2.8985, 2.0495], [2.8985, 0.0, 6.1485], [0.0, 2.8985, 6.1485]]}, "structure_after_relaxing_A": {"symbols": ["O", "O", "O", "O", "O", "O", "O", "O", "O", "O", "O", "O", "Hf", "Hf", "Hf", "Hf", "Sr", "Pb", "Sr", "Pb"], "cell": [[5.797, 0.0, 0.0], [0.0, 5.797, 0.0], [0.0, 0.0, 8.193781]], "positions": [[1.29535, 1.6045, 7.865291], [4.149808, 1.253161, 0.254018], [1.647192, 4.543839, 7.939763], [4.50165, 4.1925, 0.32849], [0.390704, 0.072312, 2.048445], [2.514724, 2.939363, 2.048445], [1.29535, 1.6045, 4.425381], [4.149808, 1.253161, 3.842872], [1.647192, 4.543839, 4.350909], [4.50165, 4.1925, 3.7684], [5.406296, -0.072312, 6.145336], [3.282276, 2.857637, 6.145336], [0.0, -0.0, 0.0], [2.8985, 2.8985, 0.0], [0.0, -0.0, 4.096891], [2.8985, 2.8985, 4.096891], [2.922827, -0.126492, 2.048445], [-0.047372, 2.822474, 2.048445], [2.874173, 0.126492, 6.145336], [0.047372, 2.974526, 6.145336]]}}], "superlattice": {"thicknesses_A": {"KTaO₃": 21.7, "Sr₀.₅Pb₀.₅HfO₃": 26.6}, "atoms_held": [1, 3, 6, 8, 11, 14, 17, 20, 23, 26, 29, 31, 34, 36, 39, 42, 45, 48, 51, 53, 56, 59, 63, 66, 70, 73, 76, 79, 82, 85, 89, 92, 95, 98, 102, 105, 108, 111, 115, 118], "structure_before_relaxing_A": {"symbols": ["O", "O", "O", "O", "O", "O", "O", "O", "O", "O", "O", "O", "O", "O", "O", "O", "O", "O", "O", "O", "O", "O", "O", "O", "O", "O", "O", "O", "O", "O", "O", "O", "O", "Ta", "Ta", "Ta", "Ta", "Ta", "Ta", "Ta", "Ta", "Ta", "Ta", "Ta", "K", "K", "K", "K", "K", "K", "K", "K", "K", "K", "K", "O", "O", "O", "O", "O", "O", "O", "O", "O", "O", "O", "O", "O", "O", "O", "O", "O", "O", "O", "O", "O", "O", "O", "O", "O", "O", "O", "O", "O", "O", "O", "O", "O", "O", "O", "O", "O", "O", "O", "Hf", "Hf", "Hf", "Hf", "Hf", "Hf", "Hf", "Hf", "Hf", "Hf", "Hf", "Hf", "Hf", "Sr", "Sr", "Sr", "Pb", "Pb", "Pb", "Sr", "Sr", "Sr", "Sr", "Pb", "Pb", "Pb"], "cell": [[5.797, 0.0, 0.0], [0.0, 5.797, 0.0], [0.0, 0.0, 48.376422]], "positions": [[1.449407, 1.449094, 0.000221], [1.449407, 1.449094, 7.908088], [1.449407, 1.449094, 15.815955], [4.347907, 1.449406, 7.907645], [4.347907, 1.449406, 15.815512], [1.449093, 4.347594, 0.000221], [1.449093, 4.347594, 7.908088], [1.449093, 4.347594, 15.815955], [4.347593, 4.347906, 7.907645], [4.347593, 4.347906, 15.815512], [5.796919, 0.000117, 1.976967], [5.796919, 0.000117, 9.884834], [5.796919, 0.000117, 17.792701], [2.898581, 2.898617, 1.976967], [2.898581, 2.898617, 9.884834], [2.898581, 2.898617, 17.792701], [1.449407, 1.449094, 3.953712], [1.449407, 1.449094, 11.861579], [1.449407, 1.449094, 19.769446], [4.347907, 1.449406, 3.954155], [4.347907, 1.449406, 11.862022], [4.347907, 1.449406, 19.769889], [1.449093, 4.347594, 3.953712], [1.449093, 4.347594, 11.861579], [1.449093, 4.347594, 19.769446], [4.347593, 4.347906, 3.954155], [4.347593, 4.347906, 11.862022], [4.347593, 4.347906, 19.769889], [8.1e-05, 5.796883, 5.9309], [8.1e-05, 5.796883, 13.838767], [2.898419, 2.898383, 5.9309], [2.898419, 2.898383, 13.838767], [2.898419, 2.898383, 21.746634], [-0.0, -0.0, 0.0], [-0.0, -0.0, 7.907867], [-0.0, -0.0, 15.815734], [2.8985, 2.8985, 7.907867], [2.8985, 2.8985, 15.815734], [-0.0, -0.0, 3.953933], [-0.0, -0.0, 11.8618], [-0.0, -0.0, 19.769667], [2.8985, 2.8985, 3.953933], [2.8985, 2.8985, 11.8618], [2.8985, 2.8985, 19.769667], [2.898757, 0.00033, 1.976967], [2.898757, 0.00033, 9.884834], [2.898757, 0.00033, 17.792701], [5.796743, 2.89883, 1.976967], [5.796743, 2.89883, 9.884834], [5.796743, 2.89883, 17.792701], [2.898243, 5.79667, 5.9309], [2.898243, 5.79667, 13.838767], [0.000257, 2.89817, 5.9309], [0.000257, 2.89817, 13.838767], [0.000257, 2.89817, 21.746634], [1.29535, 1.6045, 23.466589], [1.29535, 1.6045, 31.66037], [1.29535, 1.6045, 39.854151], [4.149808, 1.253161, 24.049097], [4.149808, 1.253161, 32.242878], [4.149808, 1.253161, 40.436659], [4.149808, 1.253161, 0.254018], [1.647192, 4.543839, 23.541061], [1.647192, 4.543839, 31.734842], [1.647192, 4.543839, 39.928623], [4.50165, 4.1925, 24.123569], [4.50165, 4.1925, 32.31735], [4.50165, 4.1925, 40.511131], [4.50165, 4.1925, 0.32849], [0.390704, 0.072312, 25.843524], [0.390704, 0.072312, 34.037305], [0.390704, 0.072312, 42.231086], [2.514724, 2.939363, 25.843524], [2.514724, 2.939363, 34.037305], [2.514724, 2.939363, 42.231086], [1.29535, 1.6045, 28.22046], [1.29535, 1.6045, 36.414241], [1.29535, 1.6045, 44.608022], [4.149808, 1.253161, 27.637951], [4.149808, 1.253161, 35.831732], [4.149808, 1.253161, 44.025513], [1.647192, 4.543839, 28.145988], [1.647192, 4.543839, 36.339769], [1.647192, 4.543839, 44.53355], [4.50165, 4.1925, 27.563479], [4.50165, 4.1925, 35.75726], [4.50165, 4.1925, 43.951041], [5.406296, 5.724688, 21.746634], [5.406296, 5.724688, 29.940415], [5.406296, 5.724688, 38.134196], [5.406296, 5.724688, 46.327977], [3.282276, 2.857637, 29.940415], [3.282276, 2.857637, 38.134196], [3.282276, 2.857637, 46.327977], [-0.0, -0.0, 23.795079], [-0.0, -0.0, 31.98886], [-0.0, -0.0, 40.182641], [2.8985, 2.8985, 23.795079], [2.8985, 2.8985, 31.98886], [2.8985, 2.8985, 40.182641], [2.8985, 2.8985, -0.0], [-0.0, -0.0, 27.89197], [-0.0, -0.0, 36.085751], [-0.0, -0.0, 44.279532], [2.8985, 2.8985, 27.89197], [2.8985, 2.8985, 36.085751], [2.8985, 2.8985, 44.279532], [2.922827, 5.670508, 25.843524], [2.922827, 5.670508, 34.037305], [2.922827, 5.670508, 42.231086], [5.749628, 2.822474, 25.843524], [5.749628, 2.822474, 34.037305], [5.749628, 2.822474, 42.231086], [2.874173, 0.126492, 21.746634], [2.874173, 0.126492, 29.940415], [2.874173, 0.126492, 38.134196], [2.874173, 0.126492, 46.327977], [0.047372, 2.974526, 29.940415], [0.047372, 2.974526, 38.134196], [0.047372, 2.974526, 46.327977]]}, "structure_after_relaxing_A": {"symbols": ["O", "O", "O", "O", "O", "O", "O", "O", "O", "O", "O", "O", "O", "O", "O", "O", "O", "O", "O", "O", "O", "O", "O", "O", "O", "O", "O", "O", "O", "O", "O", "O", "O", "Ta", "Ta", "Ta", "Ta", "Ta", "Ta", "Ta", "Ta", "Ta", "Ta", "Ta", "K", "K", "K", "K", "K", "K", "K", "K", "K", "K", "K", "O", "O", "O", "O", "O", "O", "O", "O", "O", "O", "O", "O", "O", "O", "O", "O", "O", "O", "O", "O", "O", "O", "O", "O", "O", "O", "O", "O", "O", "O", "O", "O", "O", "O", "O", "O", "O", "O", "O", "Hf", "Hf", "Hf", "Hf", "Hf", "Hf", "Hf", "Hf", "Hf", "Hf", "Hf", "Hf", "Hf", "Sr", "Sr", "Sr", "Pb", "Pb", "Pb", "Sr", "Sr", "Sr", "Sr", "Pb", "Pb", "Pb"], "cell": [[5.797, 0.0, 0.0], [0.0, 5.797, 0.0], [0.0, 0.0, 48.376422]], "positions": [[1.422577, 1.422296, -0.219638], [1.449407, 1.449094, 7.908088], [1.424334, 1.420585, 15.806209], [4.347907, 1.449406, 7.907645], [4.324809, 1.47771, 15.825167], [1.422512, 4.425854, -0.2039], [1.449093, 4.347594, 7.908088], [1.425062, 4.3757, 15.805588], [4.347593, 4.347906, 7.907645], [4.324457, 4.319043, 15.825208], [5.844407, 0.00353, 1.960023], [5.796919, 0.000117, 9.884834], [5.787388, -0.003256, 17.791715], [2.805653, 2.90875, 2.034934], [2.898581, 2.898617, 9.884834], [2.816831, 2.896737, 17.778501], [1.42771, 1.419603, 3.983151], [1.449407, 1.449094, 11.861579], [1.460357, 1.39574, 19.847811], [4.336216, 1.477854, 3.944251], [4.347907, 1.449406, 11.862022], [4.325915, 1.46289, 19.713179], [1.428649, 4.385374, 3.985801], [1.449093, 4.347594, 11.861579], [1.458787, 4.39686, 19.841925], [4.337646, 4.32816, 3.945773], [4.347593, 4.347906, 11.862022], [4.313989, 4.347344, 19.721972], [-0.028899, 5.799808, 5.935152], [8.1e-05, 5.796883, 13.838767], [2.879982, 2.90045, 5.942274], [2.898419, 2.898383, 13.838767], [3.004824, 2.867535, 21.685037], [-0.021246, -0.020566, -0.004425], [0.0, 0.0, 7.907867], [0.159837, -0.000294, 15.812854], [2.8985, 2.8985, 7.907867], [3.054396, 2.898667, 15.815026], [0.166674, 0.003549, 3.969774], [0.0, 0.0, 11.8618], [0.140277, 0.005171, 19.77375], [3.065915, 2.903922, 3.954759], [2.8985, 2.8985, 11.8618], [3.063644, 2.908854, 19.761175], [2.946735, 0.010189, 2.001723], [2.898757, 0.00033, 9.884834], [2.980197, 0.003851, 17.761302], [5.850825, 2.89506, 1.990714], [5.796743, 2.89883, 9.884834], [5.889351, 2.899615, 17.782381], [2.945997, 5.799537, 5.950349], [2.898243, 5.79667, 13.838767], [0.04617, 2.900421, 5.951096], [0.000257, 2.89817, 13.838767], [0.058924, 2.929673, 21.783567], [1.389908, 1.523214, 23.644712], [1.29535, 1.6045, 31.66037], [1.276733, 1.61982, 39.869435], [4.187198, 1.251912, 23.918168], [4.149808, 1.253161, 32.242878], [4.138303, 1.246303, 40.425138], [4.400561, 1.449135, 0.008601], [1.67692, 4.539862, 23.568818], [1.647192, 4.543839, 31.734842], [1.645631, 4.550601, 39.940137], [4.505774, 4.204895, 24.008551], [4.50165, 4.1925, 32.31735], [4.488258, 4.203871, 40.498394], [4.348581, 4.440223, -0.023321], [0.337264, -0.137495, 25.843894], [0.390704, 0.072312, 34.037305], [0.361096, 0.129897, 42.232382], [2.598618, 2.986975, 25.841639], [2.514724, 2.939363, 34.037305], [2.517903, 2.932681, 42.225623], [1.305725, 1.586487, 28.180077], [1.29535, 1.6045, 36.414241], [1.211906, 1.681866, 44.503571], [4.123755, 1.219647, 27.650131], [4.149808, 1.253161, 35.831732], [4.118438, 1.218826, 44.091108], [1.633318, 4.52341, 28.164888], [1.647192, 4.543839, 36.339769], [1.710897, 4.611859, 44.469901], [4.52658, 4.162756, 27.60997], [4.50165, 4.1925, 35.75726], [4.526016, 4.171047, 44.039646], [5.585807, 5.781856, 21.680429], [5.406504, 5.686035, 29.940925], [5.406296, 5.724688, 38.134196], [5.569848, 5.889941, 46.352867], [3.288127, 2.85245, 29.942744], [3.282276, 2.857637, 38.134196], [3.123438, 2.859336, 46.317171], [0.053173, 0.018547, 23.798293], [0.0, 0.0, 31.98886], [-0.009481, -0.015814, 40.16919], [2.890035, 2.892953, 23.806143], [2.8985, 2.8985, 31.98886], [2.913348, 2.898833, 40.176649], [2.912008, 2.901818, -0.010689], [-0.011727, 0.033737, 27.901627], [0.0, 0.0, 36.085751], [0.023386, -0.046746, 44.267788], [2.902301, 2.903845, 27.897321], [2.8985, 2.8985, 36.085751], [2.895548, 2.88275, 44.272019], [2.912714, 5.720263, 25.789404], [2.922827, 5.670508, 34.037305], [2.929978, 5.654234, 42.233501], [5.76095, 3.060996, 25.806396], [5.749628, 2.822474, 34.037305], [5.82462, 2.712608, 42.249894], [2.976878, 0.057774, 21.798015], [2.867788, 0.134673, 29.934793], [2.874173, 0.126492, 38.134196], [2.918806, 0.025221, 46.369514], [0.038634, 3.039914, 29.920514], [0.047372, 2.974526, 38.134196], [-0.00188, 2.730771, 46.367837]]}}, "run_times": ["r²SCAN relaxation of a strained layer in the DFT code, 4 runs (20 atoms): 20 to 66 s each on 16 vCPUs (AMD EPYC, Intel Xeon).", "r²SCAN bands and permittivity of a strained layer in the DFT code, 2 runs (20 atoms): 43 to 179 s each on 16 vCPUs (AMD EPYC, Intel Xeon).", "r²SCAN, HSE06, dielectric-dependent hybrid and spin–orbit levels of a strained layer in the DFT code, 2 runs (20 atoms): 99 to 188 s each on 16 vCPUs (AMD EPYC).", "r²SCAN relaxation of the superlattice (120 atoms): 356 s on 16 vCPUs (AMD EPYC)."]}